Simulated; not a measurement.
{"formula": "Ag2CuAlF6", "space_group": "C2/m", "property": "refractive index and optical absorption", "method": {"name": "r²SCAN by independent particles, moved to HSE06's gap, without excitons, local fields, phonons or spin–orbit coupling", "program": "dft", "known_error": "In our tests on 54 crystals with direct gaps over 1.2 eV, it missed the refractive index measured below the gap by 3% on average, while Abbe numbers were about a quarter too high, and absorption near the edge was often only half the measured."}, "notes": ["The onsets share the error of HSE06's gap. In our tests on 80 compounds of Cu or Ag, HSE06 missed the measured gap by 0.35 eV on average, and was usually too narrow.", "The remaining notes are on the crystal's structure and ground state.", "r²SCAN puts Cu's and Ag's filled d levels too high, so such a compound's gap is typically 1 to 2 eV too narrow, and can close."], "structure": {"cell": {"a": 6.694, "b": 8.421, "c": 4.959, "beta": 110.58}, "sites": [["Ag", "4g", 0, 0.1659, 0], ["Cu", "2c", 0, 0, 0.5], ["Al", "2d", 0, 0.5, 0.5], ["F", "4i", 0.2905, 0, 0.6628], ["F", "8j", 0.143, 0.3484, 0.7457]], "relaxed_in": "r²SCAN", "starting_structure": "a calculated one from the Alexandria database"}, "values": {"refractive_index_at_long_wavelengths": 1.76, "electronic_permittivity": 3.11, "refractive_index_at_589_nm": 1.84, "refractive_index_at_589_nm_by_polarisation": {"perpendicular to the bc plane": 1.68, "along b": 1.79, "along c": 2.02}, "birefringence_at_long_wavelengths": 0.244, "birefringence_at_589_nm": 0.344, "abbe_number": 12, "onset_of_direct_absorption_at_1_per_μm_eV": 3.19, "onset_above_band_gap_eV": 0.16, "onset_of_direct_absorption_at_10_per_μm_eV": 3.54, "direct_absorption_at_589_nm_per_μm": 0, "efficiency_of_an_ideal_solar_cell_0.5_μm_thick_by_direct_absorption_percent": 2.8}, "ground_state": {"method": "r²SCAN", "program": "dft", "energy_above_hull_meV_per_atom": 95, "magnetic_order": "none"}, "notes_on_the_results": {"notes": ["Every transition is moved up by 1.24 eV, which makes the least direct gap 3.07 eV, as in HSE06. The band gap in HSE06 is 3.03 eV, and without phonons nothing is absorbed between the two.", "The transition across r²SCAN's least direct gap, at Γ, is forbidden or nearly so: its Kane energy 2|p|²/m is under 0.01 eV. No transition at that point up to 3.0 eV higher has a mean Kane energy of 1 eV.", "Some polarisation reaches 1 per μm at 3.14 eV, and at 3.42 eV all of them do, a spread of 0.28 eV. The first polarisation lies at 38° from c and the last along b, 90° apart.", "Up to 10 eV, the mean ε₂, smoothed by 0.1 eV, has peaks of 3.9 at 3.8 eV and 2.6 at 7.6 eV.", "Sunlight (AM1.5G) offers 1.7 mA/cm² above the band gap of 3.03 eV, of which a film 500 nm thick on a mirror, with no reflection at its front, absorbs 1.1. With only the radiative loss of a perfect absorber with that gap, a film's efficiency would be 2.8%."]}, "run_times": {"this_property": ["HSE06 single point with band energies (10 atoms, 80 k-points, bands at 5 k-points): 17 s on 16 vCPUs (AMD EPYC).", "r²SCAN single point with independent-particle optics (10 atoms, 144 k-points, 81 bands, k·p interpolation between the k-points): 40 s on 4 vCPUs (AMD EPYC).", "r²SCAN single point with independent-particle optics (10 atoms, 144 k-points, 1 k-point for the optics, 15 empty bands): 15 s on 4 vCPUs (AMD EPYC).", "Together these used 8.2 vCPU-minutes."]}}